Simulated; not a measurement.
{"formula": "FeTiF6", "space_group": "P-1", "property": "relaxed structure and formation energy", "method": {"name": "r²SCAN+U (U = 2.5 eV on Fe and 1.4 eV on Ti)", "program": "dft", "known_error": "On oxides and halides with a U in our tests, it missed measured formation enthalpies by 0.03 eV per atom and volumes by 1% on average. Its competing phases and elements may have used any of our builds. Put on one zero, their energies agreed within 0.13 meV per atom in nine of ten, but about one magnetic run in fifty ended in another state."}, "notes": ["A learned potential took the relaxation's first steps, and DFT finished it. No distortion of lower symmetry was looked for, except any that an order of spins or orbitals brings, so the crystal may be unstable against one.", "The hull is built from a list of measured and predicted phases of these elements, in the same method. Most of those were relaxed by a learned potential and then loosely by DFT, which in a few left the potential's cell as it was.", "The energies of the metals with a U, and of O₂, F₂ and Cl₂, each have a shift that is fitted to measured formation enthalpies.", "In our tests on fluorides of Cr and Co, the method favoured the metal's higher valence by about 0.2 eV per metal atom, which bears on the energy above the hull.", "A label such as F1 counts that element's sites, in the structure's order.", "The formation energy is relative to Fe's fitted energy, Ti's fitted energy and F₂'s fitted energy.", "Its gap is called direct or indirect in the zone of the magnetic cell, which is twice as large as the crystal's primitive cell and folds its bands.", "In our tests on five chlorides and bromides, the gap in r²SCAN with a U was up to 1.5 eV too narrow. We have tested no fluoride, whose gap may be several eV too narrow.", "r²SCAN+U can choose the wrong magnetic order, or give one to a crystal that really has none.", "With a U, an order of the d orbitals can distort a crystal far more than it really does."], "caution": "Some of these results are doubtful; see the notes after them.", "structure": {"cell": {"a": 5.184, "b": 5.191, "c": 5.481, "alpha": 90.61, "beta": 118.04, "gamma": 119.42}, "sites": [["Fe", "1a", 0, 0, 0], ["Ti", "1g", 0, 0.5, 0.5], ["F", "2i", 0.1026, 0.8451, 0.7399], ["F", "2i", 0.1081, 0.7374, 0.267], ["F", "2i", 0.471, 0.6286, 0.7366]], "relaxed_in": "r²SCAN+U (U = 2.5 eV on Fe and 1.4 eV on Ti)", "before_relaxation": {"source": "a calculated one, made by putting other elements into a structure from the Materials Project or the Crystallography Open Database and relaxing it with the learned potential PET-OMat", "space_group": "R-3", "cell": {"a": 5.531, "c": 13.732}, "sites": [["Fe", "3a", 0, 0, 0], ["Ti", "3b", 0, 0, 0.5], ["F", "18f", 0.016, 0.4579, 0.2462]]}}, "values": {"formation_energy_eV_per_atom": -3.239, "energy_above_hull_meV_per_atom": 0, "band_gap_eV": 1.56, "gap_is_direct": false, "least_direct_gap_eV": 1.58, "density_g_per_cm3": 3.36, "volume_Å3_per_atom": 13.46, "magnetic_order": "antiferromagnetic", "kind_of_order_is_decided_in_this_method": true, "net_moment_μB_per_formula_unit": 0.0, "dimensions_of_bonding": 3, "is_polar": false, "nearest_neighbours_Å": {"Ti–F": 1.87, "Fe–F": 2.02}, "neighbours": {"Fe": "6 F (2 at 2.02 and 4 at 2.08 Å) [FeF₆ octahedron]", "Ti": "6 F (4 at 1.87 and 2 at 1.89 Å) [TiF₆ octahedron]", "F1": "1 Ti at 1.89 Å and 1 Fe at 2.02 Å (Ti–F–Fe 148°)", "F2": "1 Ti at 1.87 Å and 1 Fe at 2.08 Å (Ti–F–Fe 148°)", "F3": "1 Ti at 1.87 Å and 1 Fe at 2.08 Å (Ti–F–Fe 147°)"}, "shortest_distances_of_other_pairs_Å": {"Fe–Ti": 3.75}, "lowest_mixture_of_other_formulas": [{"formula": "TiF4", "space_group": "Pnma", "share_of_atoms": 0.625, "formation_energy_eV_per_atom": -3.579, "structure_is_from": "the Materials Project"}, {"formula": "FeF2", "space_group": "P4_2/mnm", "share_of_atoms": 0.375, "formation_energy_eV_per_atom": -2.537, "structure_is_from": "the Materials Project"}], "energy_above_that_mixture_meV_per_atom": -51}, "notes_on_the_results": {"notes": ["The crystal's relaxation began in space group R-3 with 8 atoms in the primitive cell, and didn't keep that symmetry.", "Through its 6 F, Fe shares corners with 6 Ti. Through its 6 F, Ti shares corners with 6 Fe.", "Another structure of this formula, one built by analogy with a form of FeZrF₆, in space group Fm-3m, lies 7 meV per atom above the crystal.", "The relaxed crystal is itself among the listed phases, one from our own calculations.", "Occupations of the d shells' natural orbitals, out of 1 for each spin, with U = 2.5 eV on Fe and 1.4 eV on Ti: Fe, majority 1.00 × 3, 0.99 × 2 and minority 0.98, 0.08, 0.06, 0.03, 0.02; Ti, 0.25, 0.24, 0.16, 0.15 × 2 in both spins.", "The electrons with a U may settle in several states, and this is the lowest that a search found in this cell. The orbitals with a U have less symmetry than the starting structure, and the atoms were free to follow."]}, "run_times": {"relaxation_and_ground_state": ["r²SCAN+U single point (8 atoms, 98 k-points, spin-polarised): 14 s on 4 vCPUs (AMD EPYC).", "r²SCAN+U search for the lowest filling of the orbitals, 3 runs (spin-polarised, light settings): from 53 s to 2.5 min (both of those: 8 atoms, 3×3×3 k-mesh) on 4 vCPUs (AMD EPYC), summing to 5.5 min.", "r²SCAN+U single point, 19 runs: from 8 s (8 atoms, 108 k-points, light settings) to 54 s (8 atoms, 98 k-points, spin-polarised) on 4 vCPUs (AMD EPYC), summing to 6.5 min.", "r²SCAN+U single point, 8 runs (16 atoms, spin-polarised): from 9 s (60 k-points, light settings) to 41 s (196 k-points) on 16 vCPUs (AMD EPYC), summing to 2.2 min.", "r²SCAN+U relaxation (8 atoms, 98 k-points, spin-polarised, 15 steps): 80 s on 4 vCPUs (AMD EPYC).", "r²SCAN+U relaxation, 4 runs (8 atoms, spin-polarised): from 22 s (108 k-points, 4 steps) to 39 s (392 k-points, 2 steps) on 16 vCPUs (AMD EPYC), summing to 2.3 min.", "r²SCAN+U single point with band energies, 2 runs (16 atoms, 196 k-points, spin-polarised): 31 s (bands at 21 k-points) and 44 s (bands at 133 k-points) on 16 vCPUs.", "Together these used 2.4 vCPU-hours."]}}